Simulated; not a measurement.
{"formula": "ZnSe", "space_group": "F-43m", "property": "the optical frequencies, with the atoms that move in each", "method": {"name": "lattice dynamics at Γ, starting from the crystal as relaxed in rVV10", "program": "VASP 6.6.1", "run_in": "rVV10", "as_run": ["VASP calculated the vibrations at Γ from displacements in rVV10, for the relaxed crystal."], "in_general": "The harmonic frequencies at the zone centre of the primitive cell are calculated in the ground state's own method and magnetic order, for a metal or an insulator. They leave out the longitudinal shift, anharmonicity and the rest of the zone, so they can't show that a crystal is stable. Against 15 or more crystals' measurements, r²SCAN's and HSE06's highest frequency was typically 2 or 3% off, more if soft. Our DFT code gives the force constants, or VASP the forces on displaced atoms, from which our own scripts take them. The scripts impose the crystal's symmetry and the acoustic sum rule, and find the modes."}, "notes": ["VASP calculated the vibrations at Γ from displacements in rVV10, for the relaxed crystal."], "values": {"lowest_optical_vibration_at_Γ_in_cm⁻¹": 193, "highest_vibration_at_Γ_without_the_longitudinal_shift_in_cm⁻¹": 193}, "structure": {"cell": {"a": 5.763}, "sites": [["Zn", "4a", 0, 0, 0], ["Se", "4c", 0.25, 0.25, 0.25]], "relaxed_in": "rVV10", "starting_structure": "a measured one from the Crystallography Open Database"}, "notes_on_the_results": {"notes": ["Optical vibrations at Γ in cm⁻¹: 193 (×3). Its kinetic energy is 55% Zn and 45% Se. In a polar crystal these are the transverse frequencies.", "Each element's frequency in cm⁻¹, if one of its atoms moved in every primitive cell, all in step, with the other atoms held, as a root mean square over sites and directions: Zn 143 and Se 130. The root mean square of all the frequencies at Γ, with the three acoustic ones as zero, is 137 cm⁻¹."]}, "run_times": {"this_calculation": ["VASP, rVV10 forces in one displaced cell for Γ phonons, 2 runs (2 atoms, 8×8×8 k-mesh): 28 to 38 s each on 16 vCPUs (AMD EPYC)."]}}